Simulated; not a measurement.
{"material": "amorphous Ga₀.₉Y₀.₁O₀.₉₁N₀.₃₉ on monolayer WSe₂", "family": "amorphous insulators on monolayer channels", "design": {"channel": "WSe2", "host": "Ga", "guest": "Y", "share": 0.1, "nitrogen": 0.3}, "what": "one cell of amorphous Ga₀.₉Y₀.₁O₀.₉₁N₀.₃₉", "formula": "Ga48Y5N21O48", "method": "Quenched from the melt with the learned potential PET-MAD, which also gave the vibrations, and relaxed with its cell in r²SCAN (our DFT code). The gap with vibrations is from one snapshot, so its difference from the gap at rest is noisy. A gap is at Γ. It passes over one filled level for every 20 anions, and up to as many empty ones that are spread over fewer than ten atoms. The optical permittivity is from r²SCAN in VASP.", "check_against_measurements": {"summary": "This method failed its check, against 20 barriers for holes by photoemission on MoS₂ and WS₂ of one or more layers. A change of insulator was 1.31 eV off (root mean square), where 0.5 was allowed and predicting no change gives 1.28. The values were 1.0 eV off, and the worst, one each of TiO₂ and ZnO, 2.5 eV. Three changes of channel on silica were 0.95 eV off, against 0.57. Six conduction edges by internal photoemission were from 0.4 eV too low to 1.4 eV too high. These figures are from before hydrogen was tethered to the anions in the melt. The channel's gap, which the barrier for electrons subtracts, is unchecked, as are the density, the permittivity and the bonds.", "properties": {}}, "caveats": ["By our own rule, a cell is partly crystallised if its cations' strongest Bragg peak is over half a perfect crystal's. Glassy ones have 0.15 to 0.4 of it, and some lie between.", "The hybrid's gaps of these glasses can miss those of real films by about 2 eV either way. Silica's is 9.9 eV against a measured 8.9 (Afanas'ev and Stesmans, 2000)."], "quench_ps": 13.8, "partly_crystallised": false, "density_g_cm3": 5.149, "optical_permittivity_zz": 4.13, "gap_ev": {"r2scan": 1.927, "hse06": 2.863, "dielectric_dependent_pbe0": 3.521, "dielectric_dependent_pbe0_with_vibrations": 3.329}, "cations": {"Ga": {"anions_around": 4.104, "median_bond_angstrom": 1.909}, "Y": {"anions_around": 6.4, "median_bond_angstrom": 2.302}}, "largest_force_left_ev_angstrom": 0.032, "structure_from_learned_potential": {"lattice_angstrom": [[11.65, 0.0, 0.0], [0.0, 11.65, 0.0], [0.0, 0.0, 11.65]], "sites_fractional": [["Ga", 0.9291, 0.7538, 0.1981], ["O", 0.9006, 0.1175, 0.8158], ["O", 0.0633, 0.0134, 0.6049], ["O", 0.5032, 0.3232, 0.5835], ["Ga", 0.6105, 0.2936, 0.9626], ["Ga", 0.3518, 0.8821, 0.1099], ["O", 0.4559, 0.516, 0.7655], ["Ga", 0.3332, 0.8202, 0.4755], ["Ga", 0.5997, 0.1409, 0.7082], ["Ga", 0.8117, 0.1366, 0.5003], ["Ga", 0.5884, 0.025, 0.0962], ["O", 0.1881, 0.7542, 0.4357], ["N", 0.8821, 0.441, 0.2827], ["O", 0.6755, 0.4529, 0.7126], ["Y", 0.2715, 0.4999, 0.6848], ["Ga", 0.8404, 0.4847, 0.1267], ["Ga", 0.6233, 0.8652, 0.8625], ["N", 0.6198, 0.4629, 0.445], ["Ga", 0.9964, 0.4615, 0.6214], ["Ga", 0.4294, 0.7083, 0.2611], ["N", 0.2323, 0.4068, 0.0907], ["Ga", 0.3915, 0.2084, 0.5753], ["N", 0.0053, 0.6692, 0.3132], ["N", 0.3374, 0.1859, 0.9448], ["N", 0.4701, 0.8557, 0.8237], ["Y", 0.845, 0.7156, 0.687], ["O", 0.5059, 0.173, 0.4295], ["Ga", 0.6136, 0.2896, 0.4688], ["O", 0.8224, 0.0079, 0.6143], ["N", 0.8174, 0.8751, 0.1937], ["Y", 0.929, 0.2202, 0.9673], ["O", 0.6939, 0.2007, 0.5861], ["O", 0.3061, 0.1975, 0.2257], ["Ga", 0.2102, 0.3672, 0.466], ["O", 0.4574, 0.0868, 0.6589], ["O", 0.9389, 0.7879, 0.5383], ["O", 0.6395, 0.902, 0.4346], ["O", 0.333, 0.4723, 0.5027], ["O", 0.9583, 0.2074, 0.4974], ["Ga", 0.8526, 0.0201, 0.1275], ["Ga", 0.7021, 0.5275, 0.5732], ["O", 0.2239, 0.0119, 0.0751], ["N", 0.8136, 0.181, 0.1353], ["Ga", 0.459, 0.5316, 0.4238], ["Ga", 0.5332, 0.0236, 0.3785], ["Ga", 0.7551, 0.9448, 0.3258], ["Y", 0.0272, 0.1923, 0.6805], ["Ga", 0.1187, 0.6813, 0.7963], ["Ga", 0.2695, 0.5023, 0.2212], ["Ga", 0.3892, 0.9508, 0.7233], ["N", 0.8823, 0.0213, 0.3965], ["O", 0.8521, 0.577, 0.8258], ["O", 0.63, 0.6901, 0.9289], ["O", 0.6802, 0.6871, 0.5806], ["Ga", 0.5284, 0.3851, 0.7235], ["O", 0.6556, 0.0324, 0.8026], ["N", 0.1674, 0.4174, 0.318], ["Ga", 0.8061, 0.4226, 0.8001], ["Ga", 0.1572, 0.909, 0.6819], ["O", 0.2686, 0.2084, 0.4697], ["O", 0.2273, 0.4311, 0.8678], ["O", 0.9291, 0.3538, 0.7294], ["O", 0.116, 0.1982, 0.8599], ["Ga", 0.1163, 0.4718, 0.9929], ["Ga", 0.0177, 0.1191, 0.3685], ["O", 0.2391, 0.9891, 0.7997], ["Ga", 0.3956, 0.1688, 0.0896], ["Ga", 0.0409, 0.6917, 0.4695], ["N", 0.4281, 0.5349, 0.2524], ["O", 0.9653, 0.4199, 0.0202], ["O", 0.1994, 0.6331, 0.1706], ["O", 0.4962, 0.785, 0.1428], ["Ga", 0.2612, 0.2724, 0.8387], ["O", 0.3832, 0.9754, 0.3901], ["Ga", 0.8874, 0.2791, 0.2534], ["O", 0.9854, 0.0434, 0.0479], ["Ga", 0.1726, 0.292, 0.2075], ["Ga", 0.7207, 0.5109, 0.3208], ["N", 0.0352, 0.2134, 0.2376], ["Ga", 0.221, 0.0735, 0.9297], ["Ga", 0.6713, 0.1967, 0.2157], ["O", 0.3245, 0.3013, 0.6992], ["O", 0.5664, 0.2599, 0.8107], ["Ga", 0.9214, 0.6183, 0.9565], ["O", 0.0467, 0.8103, 0.7476], ["Ga", 0.535, 0.4737, 0.1441], ["Ga", 0.3486, 0.452, 0.9785], ["O", 0.7644, 0.3341, 0.9272], ["Ga", 0.0948, 0.9906, 0.1565], ["N", 0.5644, 0.1972, 0.0865], ["Ga", 0.3666, 0.7452, 0.8743], ["O", 0.7386, 0.245, 0.3613], ["N", 0.6847, 0.4534, 0.1733], ["N", 0.5124, 0.4289, 0.9886], ["O", 0.2753, 0.8097, 0.9898], ["Ga", 0.8077, 0.0013, 0.7719], ["O", 0.1414, 0.0225, 0.3211], ["O", 0.3886, 0.6119, 0.9683], ["Ga", 0.9414, 0.9439, 0.5309], ["O", 0.6664, 0.92, 0.0117], ["O", 0.8578, 0.5416, 0.5902], ["O", 0.0583, 0.5348, 0.4874], ["N", 0.0825, 0.6302, 0.948], ["Ga", 0.6164, 0.7435, 0.4456], ["N", 0.2975, 0.8875, 0.61], ["O", 0.4342, 0.0123, 0.1111], ["N", 0.4544, 0.7075, 0.4265], ["Ga", 0.1517, 0.7333, 0.0514], ["O", 0.0872, 0.5609, 0.7044], ["O", 0.3049, 0.8137, 0.2473], ["Ga", 0.1551, 0.7519, 0.2774], ["O", 0.7774, 0.8469, 0.805], ["Y", 0.6784, 0.7501, 0.1086], ["O", 0.125, 0.3552, 0.6008], ["Ga", 0.2847, 0.0949, 0.3514], ["O", 0.6863, 0.6726, 0.3148], ["Ga", 0.5323, 0.5735, 0.9001], ["Ga", 0.0231, 0.5059, 0.3314], ["N", 0.852, 0.6454, 0.0935], ["O", 0.2726, 0.6775, 0.7674], ["N", 0.0711, 0.8303, 0.1543], ["N", 0.6374, 0.039, 0.2543]]}, "structure_after_r2scan": {"lattice_angstrom": [[11.662, -0.031, 0.23], [-0.031, 11.092, -0.055], [0.23, -0.055, 12.107]], "sites_fractional": [["Ga", 0.9272, 0.7549, 0.2047], ["O", 0.9038, 0.1185, 0.8019], ["O", 0.0645, 0.0066, 0.6074], ["O", 0.5069, 0.3379, 0.5872], ["Ga", 0.6, 0.2934, 0.9504], ["Ga", 0.3699, 0.8509, 0.1103], ["O", 0.4543, 0.5281, 0.7781], ["Ga", 0.3356, 0.8236, 0.4733], ["Ga", 0.5972, 0.1413, 0.7079], ["Ga", 0.8206, 0.1397, 0.5057], ["Ga", 0.5779, 0.0333, 0.105], ["O", 0.1959, 0.7498, 0.4257], ["N", 0.8829, 0.4261, 0.2775], ["O", 0.6776, 0.4689, 0.7097], ["Y", 0.273, 0.5038, 0.6872], ["Ga", 0.8404, 0.4639, 0.1307], ["Ga", 0.6217, 0.8691, 0.8668], ["N", 0.6277, 0.4627, 0.4465], ["Ga", 0.0002, 0.4593, 0.6195], ["Ga", 0.434, 0.7008, 0.2719], ["N", 0.2309, 0.3988, 0.091], ["Ga", 0.3966, 0.2157, 0.5756], ["N", 0.006, 0.6707, 0.3142], ["N", 0.3471, 0.1788, 0.9306], ["N", 0.4691, 0.8592, 0.8259], ["Y", 0.856, 0.7176, 0.6932], ["O", 0.5123, 0.1789, 0.4412], ["Ga", 0.6261, 0.2886, 0.4775], ["O", 0.8195, 0.9979, 0.6131], ["N", 0.8139, 0.878, 0.1931], ["Y", 0.9246, 0.2198, 0.95], ["O", 0.6979, 0.2039, 0.5948], ["O", 0.3124, 0.1919, 0.2286], ["Ga", 0.2076, 0.374, 0.4638], ["O", 0.4582, 0.086, 0.6567], ["O", 0.9549, 0.7778, 0.547], ["O", 0.6451, 0.9099, 0.4187], ["O", 0.329, 0.4805, 0.504], ["O", 0.9724, 0.2062, 0.5042], ["Ga", 0.8207, 0.012, 0.0948], ["Ga", 0.709, 0.5338, 0.5683], ["O", 0.1908, 0.0753, 0.0712], ["N", 0.811, 0.187, 0.1259], ["Ga", 0.4618, 0.526, 0.4264], ["Ga", 0.5394, 0.0314, 0.3761], ["Ga", 0.7628, 0.9665, 0.3178], ["Y", 0.0394, 0.1907, 0.6793], ["Ga", 0.108, 0.6794, 0.8059], ["Ga", 0.2633, 0.4981, 0.2195], ["Ga", 0.3882, 0.9456, 0.7203], ["N", 0.8895, 0.0137, 0.4028], ["O", 0.8569, 0.5788, 0.8318], ["O", 0.6294, 0.7045, 0.9377], ["O", 0.6909, 0.6986, 0.5655], ["Ga", 0.5315, 0.3994, 0.7223], ["O", 0.6551, 0.0376, 0.8047], ["N", 0.1628, 0.4024, 0.3144], ["Ga", 0.8026, 0.4239, 0.7916], ["Ga", 0.1548, 0.8998, 0.6818], ["O", 0.2808, 0.2165, 0.4718], ["O", 0.2321, 0.438, 0.8744], ["O", 0.9301, 0.3528, 0.7274], ["O", 0.1172, 0.2028, 0.8559], ["Ga", 0.12, 0.4701, 0.9981], ["Ga", 0.0291, 0.108, 0.3815], ["O", 0.2347, 0.9775, 0.7991], ["Ga", 0.3765, 0.1611, 0.0788], ["Ga", 0.0501, 0.6862, 0.4638], ["N", 0.4236, 0.5225, 0.2583], ["O", 0.9639, 0.4181, 0.0154], ["O", 0.1931, 0.6348, 0.1673], ["O", 0.5044, 0.7668, 0.1477], ["Ga", 0.2672, 0.2737, 0.838], ["O", 0.3925, 0.9722, 0.3928], ["Ga", 0.8813, 0.25, 0.2584], ["O", 0.9594, 0.0329, 0.0202], ["Ga", 0.1713, 0.2703, 0.2044], ["Ga", 0.7245, 0.498, 0.32], ["N", 0.0327, 0.1752, 0.2336], ["Ga", 0.2158, 0.0722, 0.9221], ["Ga", 0.6637, 0.2305, 0.1858], ["O", 0.3237, 0.3041, 0.6999], ["O", 0.5614, 0.2681, 0.8053], ["Ga", 0.9183, 0.6026, 0.9638], ["O", 0.0349, 0.8108, 0.7553], ["Ga", 0.5304, 0.4582, 0.1493], ["Ga", 0.3487, 0.4551, 0.9826], ["O", 0.7573, 0.3352, 0.9172], ["Ga", 0.0607, 0.0189, 0.1391], ["N", 0.5502, 0.2019, 0.0745], ["Ga", 0.3535, 0.7568, 0.8781], ["O", 0.7627, 0.2327, 0.3838], ["N", 0.6771, 0.4131, 0.1877], ["N", 0.5131, 0.4399, 0.9945], ["O", 0.268, 0.83, 0.9987], ["Ga", 0.8063, 0.0021, 0.7646], ["O", 0.1557, 0.0151, 0.3637], ["O", 0.3808, 0.6256, 0.9743], ["Ga", 0.9442, 0.9382, 0.5315], ["O", 0.6793, 0.9395, 0.019], ["O", 0.8621, 0.5402, 0.5959], ["O", 0.056, 0.521, 0.4789], ["N", 0.0783, 0.6331, 0.9552], ["Ga", 0.625, 0.7453, 0.4365], ["N", 0.299, 0.874, 0.6129], ["O", 0.4251, 0.0007, 0.1022], ["N", 0.4625, 0.7072, 0.4257], ["Ga", 0.143, 0.7425, 0.0563], ["O", 0.0894, 0.5677, 0.6971], ["O", 0.3121, 0.8083, 0.2472], ["Ga", 0.1553, 0.7653, 0.2757], ["O", 0.7741, 0.8453, 0.8083], ["Y", 0.6872, 0.7499, 0.1114], ["O", 0.1328, 0.357, 0.6025], ["Ga", 0.2911, 0.0952, 0.3604], ["O", 0.687, 0.6639, 0.3039], ["Ga", 0.5266, 0.5883, 0.9072], ["Ga", 0.0197, 0.4975, 0.3276], ["N", 0.8496, 0.6325, 0.1008], ["O", 0.2626, 0.6854, 0.779], ["N", 0.0682, 0.8471, 0.1618], ["N", 0.6358, 0.0647, 0.2501]]}, "run_times": ["r²SCAN and HSE06 on the channel in our DFT code, 2 runs (3 to 12 atoms): 24 to 45 s each on 16 vCPUs (AMD EPYC, Intel Xeon).", "melt, quench and vibrations of the glass with PET-MAD, 6 runs (122 atoms): 3,070 to 3,179 s each on 4 vCPUs (AMD EPYC).", "r²SCAN relaxation of the glass in our DFT code, 6 runs (122 atoms): 393 to 597 s each on 16 vCPUs (AMD EPYC).", "levels of the glass in our DFT code, once with HSE06 and twice with dielectric-dependent PBE0, 6 runs (122 atoms): 424 to 635 s each on 16 vCPUs (AMD EPYC).", "melt and quench of the film with PET-MAD, 16 runs (159 atoms): 1,515 to 3,329 s each on 4 vCPUs (AMD EPYC, Intel Xeon).", "relaxation of the sheet on the film with PET-MAD and D3, 16 runs (195 atoms): 482 to 819 s each on 4 vCPUs (AMD EPYC, Intel Xeon).", "r²SCAN+rVV10 relaxation of the stack in our DFT code, 16 runs (195 atoms): 88 to 171 s each on 16 vCPUs (AMD EPYC, Intel Xeon)."]}